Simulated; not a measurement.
{"formula": "C12H8Cl2N4Pd", "space_group": "P2_1/c", "property": "effective masses", "method": {"name": "r²SCAN+rVV10 without spin–orbit coupling or phonons, as the bare bands' conductivity masses, averaged over each edge's carriers at 300 K", "program": "The DFT code and BoltzTraP2 26.3.1"}, "notes": ["A carrier's mass is the harmonic mean over directions.", "The distance to the next band is the least at one k-point, among the states within 0.1 eV of the edge.", "Values are capped at 50 mₑ. A heavier mass is only rough, and the interpolation's noise can make it far too light.", "Coordinates of k are in the reciprocal axes of the conventional cell."], "caution": "Some of these results are doubtful; see the notes after them.", "values": {"electron_mass_mₑ": 5.0, "electron_masses_by_direction_mₑ": {"at 5° from c": 2.6, "at 5° from the normal to the bc plane": 4.9, "along b": "over 50"}, "electron_density_of_states_mass_mₑ": 7.0, "effective_density_of_conduction_states_at_300_K_per_cm3": 4.7e+20, "conduction_bottom_at": "near k = (0.5, 0, −0.21)", "distance_to_the_next_conduction_band_eV": 0.0, "hole_mass_mₑ": 4.0, "hole_masses_by_direction_mₑ": {"at 7° from a": 1.6, "at 7° from the normal to the ab plane": 8.7, "along b": "over 50"}, "hole_density_of_states_mass_mₑ": 4.7, "effective_density_of_valence_states_at_300_K_per_cm3": 2.5e+20, "valence_top_at": "zone-boundary point k = (0.5, 0, 0)", "distance_to_the_next_valence_band_eV": 0.0}, "structure": {"cell": {"a": 3.78, "b": 25.669, "c": 7.373, "beta": 108.25}, "sites": [["Pd", "2a", 0, 0, 0], ["C", "4e", 0.0552, 0.1566, 0.8273], ["C", "4e", 0.1062, 0.1099, 0.925], ["C", "4e", 0.2037, 0.6584, 0.8557], ["C", "4e", 0.2692, 0.7052, 0.9645], ["C", "4e", 0.3337, 0.5682, 0.8262], ["C", "4e", 0.4004, 0.6135, 0.9335], ["N", "4e", 0.0854, 0.5668, 0.6506], ["N", "4e", 0.3289, 0.7423, 0.058], ["H", "4e", 0.2147, 0.1907, 0.8907], ["H", "4e", 0.3066, 0.1055, 0.0657], ["H", "4e", 0.3959, 0.1127, 0.4257], ["H", "4e", 0.4828, 0.5326, 0.8792], ["Cl", "4e", 0.1198, 0.5428, 0.2485]], "relaxed_in": "r²SCAN+rVV10", "starting_structure": "a measured one from the Crystallography Open Database"}, "ground_state": {"method": "r²SCAN+rVV10", "program": "dft", "energy_above_hull_meV_per_atom": 314, "magnetic_order": "none"}, "notes_on_the_results": {"notes": ["Electrons, whose edge lies at a point near k = (0.5, 0, −0.21): 2.63 mₑ at 5° from c, 4.87 at 5° from the normal to the bc plane and 69 along b, with a harmonic mean of 5.00. Their density-of-states mass, with all bands and valleys, is 7.00 mₑ. Two bands meet at the edge, to within 5 meV.", "Holes, whose edge lies at the zone-boundary point k = (0.5, 0, 0): 1.56 mₑ at 7° from a, 8.73 at 7° from the normal to the ab plane and 7700 along b, with a harmonic mean of 3.97. Their density-of-states mass, with all bands and valleys, is 4.66 mₑ. Two bands meet at the edge, to within 5 meV.", "The gap of these bands, 1.70 eV, is well under HSE06's with spin–orbit coupling, 2.86, so their edges may be other states than the real ones, or have other shapes.", "The remaining notes are on the crystal's structure and ground state.", "In our tests on crystals of molecules, so narrow a gap in r²SCAN+rVV10 was typically 25 to 40% narrower than HSE06's."], "on_the_method": {"known_error": "We have no test on crystals of molecules or on bands as narrow as its electrons' and holes', whose masses depend strongly on the functional, and whose real carriers often hop as small polarons."}}, "run_times": {"this_property": ["r²SCAN+rVV10 single point with band energies, 6 runs (54 atoms, 18 k-points): from 6 s (bands at 1 k-point) to 42 s (bands at 320 k-points) on 16 vCPUs, summing to 2.8 min.", "BoltzTraP2, band interpolation and Boltzmann transport (54 atoms, 8 bands, 280 irreducible k-points): 4 s on 4 vCPUs (Intel Xeon).", "Together these used 44 vCPU-minutes."]}}